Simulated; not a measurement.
{"formula": "Ti5GaAl4", "space_group": "P4/mmm", "property": "electric field gradients and quadrupole couplings", "method": {"name": "r²SCAN", "program": "dft", "known_error": "In our tests on 74 crystals, 83 quadrupole couplings of various elements lay typically 10% from the measured ones, and within 25% four times in five, though small ones can be far off."}, "notes": ["The gradients are for atoms at rest. Vzz is the tensor's principal value of largest size. A coupling is the size of eQVzz/h, for the isotope's tabulated quadrupole moment Q (Stone, IAEA, INDC(NDS)-0833, 2021). A site's number counts its element's sites in the structure's order."], "caution": "Some of these results are doubtful; see the notes after them.", "structure": {"cell": {"a": 2.809, "c": 20.197}, "sites": [["Ti", "1a", 0, 0, 0], ["Ti", "2g", 0, 0, 0.2013], ["Ti", "2g", 0, 0, 0.4028], ["Ga", "1d", 0.5, 0.5, 0.5], ["Al", "2h", 0.5, 0.5, 0.1007], ["Al", "2h", 0.5, 0.5, 0.3021]], "relaxed_in": "r²SCAN", "starting_structure": "a guess, made by putting other elements into another crystal's structure, and relaxing or resizing it with learned potentials"}, "values": {"sites": {"Ti1": {"Vzz_1e21_V_per_m2": 2.75, "asymmetry": 0.0, "isotope": "49Ti", "quadrupole_coupling_size_MHz": 16.4, "highest_NQR_line_MHz": 3.52}, "Ti2": {"Vzz_1e21_V_per_m2": 2.78, "asymmetry": 0.0, "isotope": "49Ti", "quadrupole_coupling_size_MHz": 16.6, "highest_NQR_line_MHz": 3.55}, "Ti3": {"Vzz_1e21_V_per_m2": 2.86, "asymmetry": 0.0, "isotope": "49Ti", "quadrupole_coupling_size_MHz": 17.1, "highest_NQR_line_MHz": 3.66}, "Ga": {"Vzz_1e21_V_per_m2": -8.82, "asymmetry": 0.0, "isotope": "69Ga", "quadrupole_coupling_size_MHz": 36.5, "highest_NQR_line_MHz": 18.2}, "Al1": {"Vzz_1e21_V_per_m2": -2.4, "asymmetry": 0.0, "Vzz_axis": "along c", "isotope": "27Al", "quadrupole_coupling_size_MHz": 8.51, "highest_NQR_line_MHz": 2.55}, "Al2": {"Vzz_1e21_V_per_m2": -2.37, "asymmetry": 0.0, "Vzz_axis": "along c", "isotope": "27Al", "quadrupole_coupling_size_MHz": 8.39, "highest_NQR_line_MHz": 2.52}}}, "ground_state": {"method": "r²SCAN", "program": "dft", "energy_above_hull_meV_per_atom": 6, "magnetic_order": "none"}, "notes_on_the_results": {"notes": ["By Löwdin's projections, Al1's p orbital along the axis of Vzz holds 1.00 electrons, and the two across it 0.77 each on average; Al2's p orbital along the axis of Vzz holds 1.00 electrons, and the two across it 0.77 each on average. These counts move charge from anions to cations, so they compare only between sites with like neighbours, and to about 0.03 electron. In our tests such counts followed large changes of a gradient, but not always those of about 10%.", "At Ti1, Ti2, Ti3 and Ga, a coarser mesh of k-points may change the gradient by up to a quarter, or by 0.04 × 10²¹ V/m² where it is small."]}, "run_times": {"this_property": ["r²SCAN single point with electric field gradients (10 atoms, 2,646 k-points): 16 s on 16 vCPUs (AMD EPYC).", "r²SCAN single point with electric field gradients (10 atoms, 1,156 k-points): 17 s on 4 vCPUs (AMD EPYC).", "r²SCAN single point (10 atoms, 648 k-points): 28 s on 4 vCPUs (AMD EPYC).", "Together these used 7.3 vCPU-minutes."]}}